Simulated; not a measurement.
{"formula": "ScInW2O8", "space_group": "P-3m1", "property": "infrared spectrum", "method": {"name": "r²SCAN+U (U = 3 eV on W), from the harmonic vibrations at Γ and the Born charges", "program": "dft", "known_error": "In our tests of r²SCAN on 200 measured infrared and Raman lines of 41 crystals, half of the frequencies were within 1.6% and nine in ten within 7%, soft ones worst, but no intensity was compared with a measurement."}, "notes": ["By symmetry, the optical modes are 4A1g + 5Eg, seen in Raman spectra alone; 5A2u + 6Eu, seen in infrared spectra alone; and A1u + A2g, seen in neither.", "Only a few kinds of bond are examined in naming a mode's motion, so it may also stretch others.", "The lines are at their harmonic, transverse frequencies. Stability away from Γ wasn't calculated. Intensities are areas, averaged over directions and for a mole of the formula as it's written. A relative one has the largest as 100, and is null where symmetry forbids the line. Brackets give the direction of the field that is absorbed. Only the main shares of the kinetic energy are given.", "The values leave out spin–orbit coupling.", "The remaining notes are on the crystal's structure and ground state.", "In our tests on oxides, the gap in r²SCAN with a U missed measured ones by 0.5 eV on average, and was about as often too wide as too narrow."], "structure": {"cell": {"a": 5.839, "c": 7.306}, "sites": [["Sc", "1a", 0, 0, 0], ["In", "1b", 0, 0, 0.5], ["W", "2d", "1/3", "2/3", 0.2492], ["O", "2d", "1/3", "2/3", 0.4872], ["O", "6i", 0.1653, 0.8347, 0.1712]], "relaxed_in": "r²SCAN+U (U = 3 eV on W)", "starting_structure": "a calculated one from the Open Quantum Materials Database"}, "values": {"infrared_active_lines": 11, "strongest_line_cm-1": 796, "its_intensity_km_per_mol": 6614, "total_intensity_km_per_mol": 11121, "highest_polar_longitudinal_frequency_cm-1": 1000, "lines": [{"frequency_cm-1": 25, "symmetry": "Eu (⊥ c)", "relative_intensity": 0, "raman_active": false, "kinetic_energy": "In 80%"}, {"frequency_cm-1": 33, "symmetry": "A2u (∥ c)", "relative_intensity": 2, "raman_active": false, "kinetic_energy": "In 80%"}, {"frequency_cm-1": 50, "symmetry": "Eg", "relative_intensity": null, "raman_active": true, "kinetic_energy": "O 61%, W 39%", "motion": "shifts WO₄ groups"}, {"frequency_cm-1": 51, "symmetry": "A2g", "relative_intensity": null, "raman_active": false, "kinetic_energy": "O 100%", "motion": "turns WO₄ groups"}, {"frequency_cm-1": 117, "symmetry": "A1u", "relative_intensity": null, "raman_active": false, "kinetic_energy": "O 100%", "motion": "turns WO₄ groups"}, {"frequency_cm-1": 117, "symmetry": "A1g", "relative_intensity": null, "raman_active": true, "kinetic_energy": "W 86%", "motion": "shifts WO₄ groups"}, {"frequency_cm-1": 120, "symmetry": "Eu (⊥ c)", "relative_intensity": 0, "raman_active": false, "kinetic_energy": "O 96%", "motion": "turns WO₄ groups"}, {"frequency_cm-1": 134, "symmetry": "Eg", "relative_intensity": null, "raman_active": true, "kinetic_energy": "O 67%, W 33%", "motion": "turns WO₄ groups"}, {"frequency_cm-1": 254, "symmetry": "A2u (∥ c)", "relative_intensity": 0, "raman_active": false, "kinetic_energy": "O 53%, Sc 26%, W 21%", "motion": "bends WO₄ groups"}, {"frequency_cm-1": 259, "symmetry": "Eu (⊥ c)", "relative_intensity": 21, "raman_active": false, "kinetic_energy": "Sc 66%, O 33%"}, {"frequency_cm-1": 296, "symmetry": "Eu (⊥ c)", "relative_intensity": 5, "raman_active": false, "kinetic_energy": "O 92%", "motion": "bends WO₄ groups"}, {"frequency_cm-1": 318, "symmetry": "Eg", "relative_intensity": null, "raman_active": true, "kinetic_energy": "O 83%, W 17%", "motion": "bends WO₄ groups"}, {"frequency_cm-1": 326, "symmetry": "Eu (⊥ c)", "relative_intensity": 1, "raman_active": false, "kinetic_energy": "O 63%, Sc 21%, W 15%", "motion": "bends WO₄ groups"}, {"frequency_cm-1": 334, "symmetry": "Eg", "relative_intensity": null, "raman_active": true, "kinetic_energy": "O 99%", "motion": "bends WO₄ groups"}, {"frequency_cm-1": 344, "symmetry": "A1g", "relative_intensity": null, "raman_active": true, "kinetic_energy": "O 97%", "motion": "bends WO₄ groups"}, {"frequency_cm-1": 349, "symmetry": "A2u (∥ c)", "relative_intensity": 13, "raman_active": false, "kinetic_energy": "Sc 66%, O 31%"}, {"frequency_cm-1": 796, "symmetry": "Eu (⊥ c)", "relative_intensity": 100, "raman_active": false, "kinetic_energy": "O 89%", "motion": "stretches W–O antisymmetrically"}, {"frequency_cm-1": 801, "symmetry": "Eg", "relative_intensity": null, "raman_active": true, "kinetic_energy": "O 90%", "motion": "stretches W–O antisymmetrically"}, {"frequency_cm-1": 871, "symmetry": "A2u (∥ c)", "relative_intensity": 24, "raman_active": false, "kinetic_energy": "O 90%", "motion": "stretches W–O antisymmetrically"}, {"frequency_cm-1": 929, "symmetry": "A1g", "relative_intensity": null, "raman_active": true, "kinetic_energy": "O 89%", "motion": "stretches W–O antisymmetrically"}, {"frequency_cm-1": 996, "symmetry": "A2u (∥ c)", "relative_intensity": 0, "raman_active": false, "kinetic_energy": "O 98%", "motion": "stretches W–O symmetrically"}, {"frequency_cm-1": 1012, "symmetry": "A1g", "relative_intensity": null, "raman_active": true, "kinetic_energy": "O 100%", "motion": "stretches W–O symmetrically"}]}, "ground_state": {"method": "r²SCAN+U", "program": "dft", "energy_above_hull_meV_per_atom": 103, "magnetic_order": "none"}, "notes_on_the_results": {"notes": ["The Born charges, as means over directions and each element's atoms, are 5.20 for Sc, 1.94 for In, 4.10 for W and −1.92 for O. A line's dipole needn't follow from the mean Born charges, since their principal values run from −4.44 to −0.72 for O."]}, "run_times": {"this_property": ["r²SCAN+U DFPT Γ-point phonons, permittivity and Born charges with their ground state (12 atoms, 4×4×4 k-mesh, further k-points of its own for the field's response): 29 s on 16 vCPUs (Intel Xeon)."]}}